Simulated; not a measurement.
{"layers_of": "Cl", "formula": "Cl", "series": "Only the coverage changes.", "face": "Co(0001)", "about": "Part of a network of reactions for the thermal atomic layer deposition of Co on itself. The slab was cut from the crystal at rev-vdW-DF2's lattice (a = 2.478, c = 4.003 Å), and is 6.0 Å thick, with its lowest 50% of atoms held. It's a magnet in rev-vdW-DF2, with up to 1.7 μB on an atom, and the learned potentials that proposed its structures take no spin. In rev-vdW-DF2's tests of this slab with Cl, CO and an adatom, a finer k-mesh than the energies' moved an energy of adsorption by up to 0.02 eV (1.2%), a wider cell (where the site was the same) by 0.01 eV (0.7%), and more held layers by 0.02 eV (0.9%), where the percentages are of those energies' mean size. r²SCAN+rVV10 makes the clean slab a stronger magnet than rev-vdW-DF2 does (1.80 μB an atom against 1.67), and can stand apart on it: counted from CH₄ and H₂, it puts a C atom 0.67 eV higher, against at most 0.13 on the pure metals without spin.", "method": "Plane-wave PAW DFT in our DFT code. rev-vdW-DF2 made the structures and vibrations, from starts that learned potentials proposed, and r²SCAN+rVV10, optB88-vdW and RPBE are single points on those structures. optB88-vdW is close kin to rev-vdW-DF2, so their agreement shows little. RPBE has no dispersion, so it binds large fragments too weakly, to the slab and to each other. A star marks what is adsorbed. Energies are electronic, with no zero-point energy unless they say so. PET-MAD ran with D3 dispersion. The slab is Co64, with its lowest 32 atoms held, in a cell of 0.85 nm² by 22.5 Å, with a dipole correction. Its k-mesh is 2×2 shifted for structures and 3×3 shifted for energies, which are extrapolated from a Gaussian smearing of 0.2 eV. Each energy had a search for lower electronic states. rev-vdW-DF2's also tested for a magnet, and the other methods have spin only where it found one. Each layer is the lowest that was found with every copy whole and touching the slab, and with no atom of the slab over about 1.8 Å from its site. It has to repeat with the cell, so an order that doesn't fit is missed. Copies may not come within bonding distance, of about 1.25 single bonds, except by metal, Si or B atoms, or as bare P. Nothing here tests a layer against breaking up, or against a compound of the film.", "known_errors": ["Against 9 binding energies of H, O and small molecules on Ru, Rh and Ir, derived from measurements, the mean absolute error was 0.33 eV (29% of the mean size) in rev-vdW-DF2, 0.49 (43%) in r²SCAN+rVV10, 0.33 (29%) in optB88-vdW and 0.29 (25%) in RPBE. In rev-vdW-DF2, all of them were too strong. RPBE's error is mostly that of NH₃ and two alkanes, which it binds too weakly or not at all. In rev-vdW-DF2, 7 differences between them of over 0.2 eV (0.61 on average) were 25% off, and 100% had the right sign. So rev-vdW-DF2 missed our pass mark (0.2 eV and 25%, with differences under 50% off and 85% right in sign). Trends between faces are barely tested. No measured case had a halogen, a precursor or a large ligand, or was on Mo or a compound.", "Against the 7 densest layers seen in vacuum on Ru and Rh, the mean absolute error was 0.10 of a layer (17% of the mean size) in rev-vdW-DF2, 0.14 (23%) in r²SCAN+rVV10, 0.10 (17%) in optB88-vdW and 0.08 (14%) in RPBE. Ours end where one more molecule binds by under 30 kT, partly at assumed temperatures, and Cl's and Br's were 56% and 31% too dense in rev-vdW-DF2, though slow sticking may limit the measured ones. Against 2 measured falls of binding with coverage on Ru, the mean absolute error was 0.18 eV (41% of the mean size) in rev-vdW-DF2, 0.15 (34%) in r²SCAN+rVV10, 0.18 (40%) in optB88-vdW and 0.07 (16%) in RPBE. So rev-vdW-DF2 met our pass mark (20% in the layers, and 0.2 eV and 50% in the falls). No measured case was of a large ligand, or on Mo or a compound.", "For 42 random fragments and faces, a search twice as long from another seed differed by 0.010 eV a copy on average over 216 counts (4% of their mean change with coverage), and 0.24 at worst, where no atom of the slab had moved by over 0.8 Å. Where one had, it was 0.037 eV a copy on average over 69 counts (11% of their mean change with coverage), and 0.23 at worst.", "In 54 random cases with no spin in the narrower cells, VASP's r²SCAN+rVV10 gave the changes in a copy's mean energy with coverage within 0.011 eV of this program's on average (2.4% of their mean size), and 0.05 eV at worst."], "search": "At each count the learned potential PET-MAD began 64 to 80 relaxations, of ordered and random arrangements and of changes to the lowest. Another learned potential also ranked the lowest, with short anneals. DFT relaxed up to 4 of each count, and a lower one may exist.", "reaction": "½ Cl2(g) → Cl*", "how_to_read": "A further copy's energy is the mean for those added since the row before. Structures have z from the clean slab's highest atom. Only the last listed copy vibrates, with everything else still, and it needn't be a typical one.", "clean_face_in_rev-vdW-DF2": {"sides_Å": [[9.91, 0.0], [-4.96, 8.58]], "repeats_of_its_smallest_cell": 16, "work_function_eV": 5.21, "highest_atoms_Å": "Co 0.00 1.43 -1.94; Co -1.24 3.57 -1.94; Co -2.48 5.72 -1.94; Co -3.72 7.87 -1.94; Co 2.48 1.43 -1.94; Co 1.24 3.57 -1.94; Co 0.00 5.72 -1.94; Co -1.24 7.87 -1.94; Co 4.96 1.43 -1.94; Co 3.72 3.57 -1.94; Co 2.48 5.72 -1.94; Co 1.24 7.87 -1.94; Co 7.44 1.43 -1.94; Co 6.20 3.58 -1.94; Co 4.96 5.72 -1.94; Co 3.72 7.87 -1.94; Co 1.24 0.71 0.00; Co 0.00 2.86 0.00; Co -1.24 5.01 0.00; Co -2.48 7.15 0.00; Co 3.72 0.72 0.00; Co 2.47 2.86 0.00; Co 1.24 5.01 0.00; Co 0.00 7.15 0.00; Co 6.19 0.71 0.00; Co 4.95 2.86 0.00; Co 3.72 5.01 0.00; Co 2.48 7.15 0.00; Co 8.67 0.71 0.00; Co 7.43 2.86 0.00; Co 6.19 5.01 0.00; Co 4.95 7.15 0.00"}, "layers": [{"copies": 1, "per_nm²": 1.2, "each_further_copy_eV": {"rev-vdW-DF2": -2.37, "r²SCAN+rVV10": -2.71, "optB88-vdW": -2.37, "RPBE": -1.9, "range": "0.81 eV, 35% of their mean size (0.34 eV without RPBE)", "signs": "agree"}, "in_rev-vdW-DF2": {"copies_by_their_bonds": {"Cl to 3 Co": 1}, "bonds_to_the_slab_Å": {"Cl–Co": "2.33"}, "mean_bader_charge_e": -0.5, "work_function_eV": 5.17, "moment_of_the_cell_μB": {"clean": 106.89, "with_it": 106.84}, "largest_move_of_a_slab_atom_Å": 0.08, "the_last_copy's_wavenumbers_cm-1": "124 126 235", "structure_Å": "Cl 2.49 1.43 1.85"}}, {"copies": 2, "per_nm²": 2.4, "each_further_copy_eV": {"rev-vdW-DF2": -2.38, "r²SCAN+rVV10": -2.71, "optB88-vdW": -2.36, "RPBE": -1.87, "range": "0.84 eV, 36% of their mean size (0.35 eV without RPBE)", "signs": "agree"}, "mean_of_all_copies_eV": {"rev-vdW-DF2": -2.38, "r²SCAN+rVV10": -2.71, "optB88-vdW": -2.36, "RPBE": -1.88}, "in_rev-vdW-DF2": {"copies_by_their_bonds": {"Cl to 3 Co": 2}, "bonds_to_the_slab_Å": {"Cl–Co": "2.33"}, "to_the_nearest_other_copy_Å": "4.28", "mean_bader_charge_e": -0.5, "work_function_eV": 5.16, "moment_of_the_cell_μB": {"clean": 106.89, "with_it": 106.86}, "largest_move_of_a_slab_atom_Å": 0.07, "the_last_copy's_wavenumbers_cm-1": "123 124 234", "structure_Å": "Cl -3.72 7.86 1.85; Cl 6.20 3.58 1.86"}}, {"copies": 4, "per_nm²": 4.7, "each_further_copy_eV": {"rev-vdW-DF2": -2.35, "r²SCAN+rVV10": -2.61, "optB88-vdW": -2.34, "RPBE": -1.83, "range": "0.78 eV, 34% of their mean size (0.27 eV without RPBE)", "signs": "agree"}, "mean_of_all_copies_eV": {"rev-vdW-DF2": -2.36, "r²SCAN+rVV10": -2.66, "optB88-vdW": -2.35, "RPBE": -1.86}, "in_rev-vdW-DF2": {"copies_by_their_bonds": {"Cl to 3 Co": 4}, "bonds_to_the_slab_Å": {"Cl–Co": "2.33 to 2.35"}, "to_the_nearest_other_copy_Å": "3.82 to 4.28", "mean_bader_charge_e": -0.49, "work_function_eV": 5.2, "moment_of_the_cell_μB": {"clean": 106.89, "with_it": 106.93}, "largest_move_of_a_slab_atom_Å": 0.05, "the_last_copy's_wavenumbers_cm-1": "120 129 235", "structure_Å": "Cl 2.49 5.74 1.86; Cl -2.48 5.71 1.85; Cl 1.25 2.13 1.85; Cl 7.41 1.43 1.85"}}, {"copies": 5, "per_nm²": 5.9, "each_further_copy_eV": {"rev-vdW-DF2": -2.21, "r²SCAN+rVV10": -2.45, "optB88-vdW": -2.21, "RPBE": -1.61, "range": "0.84 eV, 40% of their mean size (0.24 eV without RPBE)", "signs": "agree"}, "mean_of_all_copies_eV": {"rev-vdW-DF2": -2.33, "r²SCAN+rVV10": -2.62, "optB88-vdW": -2.32, "RPBE": -1.81}, "in_rev-vdW-DF2": {"copies_by_their_bonds": {"Cl to 3 Co": 5}, "bonds_to_the_slab_Å": {"Cl–Co": "2.29 to 2.48"}, "to_the_nearest_other_copy_Å": "3.41 to 3.80", "mean_bader_charge_e": -0.49, "work_function_eV": 5.27, "moment_of_the_cell_μB": {"clean": 106.89, "with_it": 106.98}, "largest_move_of_a_slab_atom_Å": 0.13, "the_last_copy's_wavenumbers_cm-1": "131 142 237", "structure_Å": "Cl 2.77 5.88 1.87; Cl -3.77 3.60 1.85; Cl 1.23 -0.72 1.85; Cl 4.96 -0.01 1.85; Cl -0.18 4.18 1.87"}}, {"copies": 6, "per_nm²": 7.1, "each_further_copy_eV": {"rev-vdW-DF2": -1.99, "r²SCAN+rVV10": -2.28, "optB88-vdW": -2.0, "RPBE": -1.37, "range": "0.91 eV, 48% of their mean size (0.29 eV without RPBE)", "signs": "agree"}, "mean_of_all_copies_eV": {"rev-vdW-DF2": -2.28, "r²SCAN+rVV10": -2.56, "optB88-vdW": -2.27, "RPBE": -1.73}, "in_rev-vdW-DF2": {"copies_by_their_bonds": {"Cl to 3 Co": 6}, "bonds_to_the_slab_Å": {"Cl–Co": "2.29 to 2.43"}, "to_the_nearest_other_copy_Å": "3.38", "mean_bader_charge_e": -0.48, "work_function_eV": 5.33, "moment_of_the_cell_μB": {"clean": 106.89, "with_it": 107.26}, "largest_move_of_a_slab_atom_Å": 0.13, "the_last_copy's_wavenumbers_cm-1": "131 144 239", "structure_Å": "Cl 1.19 7.61 1.86; Cl -0.24 -0.09 1.87; Cl 2.73 1.52 1.86; Cl 6.24 2.40 1.87; Cl -2.68 5.89 1.86; Cl 0.20 4.13 1.87"}}, {"copies": 7, "per_nm²": 8.2, "each_further_copy_eV": {"rev-vdW-DF2": -1.73, "r²SCAN+rVV10": -2.12, "optB88-vdW": -1.75, "RPBE": -1.13, "range": "0.99 eV, 59% of their mean size (0.39 eV without RPBE)", "signs": "agree"}, "mean_of_all_copies_eV": {"rev-vdW-DF2": -2.2, "r²SCAN+rVV10": -2.5, "optB88-vdW": -2.2, "RPBE": -1.65}, "in_rev-vdW-DF2": {"copies_by_their_bonds": {"Cl to 3 Co": 7}, "bonds_to_the_slab_Å": {"Cl–Co": "2.19 to 2.52"}, "to_the_nearest_other_copy_Å": "3.19 to 3.36", "mean_bader_charge_e": -0.47, "work_function_eV": 5.41, "moment_of_the_cell_μB": {"clean": 106.89, "with_it": 107.5}, "largest_move_of_a_slab_atom_Å": 0.15, "the_last_copy's_wavenumbers_cm-1": "134 146 242", "structure_Å": "Cl 6.23 2.52 1.86; Cl 2.96 5.44 1.91; Cl -2.74 5.96 1.86; Cl -0.26 -0.04 1.87; Cl -0.05 4.00 1.90; Cl 0.87 7.86 1.90; Cl 2.71 1.53 1.86"}}, {"copies": 8, "per_nm²": 9.4, "each_further_copy_eV": {"rev-vdW-DF2": -1.28, "r²SCAN+rVV10": -1.65, "optB88-vdW": -1.24, "RPBE": -0.53, "range": "1.12 eV, 95% of their mean size (0.41 eV without RPBE)", "signs": "agree"}, "mean_of_all_copies_eV": {"rev-vdW-DF2": -2.08, "r²SCAN+rVV10": -2.39, "optB88-vdW": -2.08, "RPBE": -1.51}, "in_rev-vdW-DF2": {"copies_by_their_bonds": {"Cl to 3 Co": 8}, "bonds_to_the_slab_Å": {"Cl–Co": "2.25 to 2.38"}, "to_the_nearest_other_copy_Å": "3.21", "mean_bader_charge_e": -0.46, "work_function_eV": 5.4, "moment_of_the_cell_μB": {"clean": 106.89, "with_it": 108.22}, "largest_move_of_a_slab_atom_Å": 0.13, "the_last_copy's_wavenumbers_cm-1": "170 173 245", "structure_Å": "Cl 1.52 6.60 1.89; Cl 4.00 2.31 1.89; Cl -2.20 4.45 1.89; Cl 0.28 0.16 1.89; Cl 7.18 1.28 1.86; Cl 4.70 5.58 1.86; Cl -1.49 7.72 1.86; Cl 0.99 3.43 1.86"}}, {"copies": 9, "per_nm²": 10.6, "each_further_copy_eV": {"rev-vdW-DF2": -0.28, "r²SCAN+rVV10": -0.52, "optB88-vdW": -0.32, "RPBE": 0.38, "range": "0.90 eV, 240% of their mean size (0.24 eV without RPBE)", "signs": "differ, but only by RPBE's"}, "mean_of_all_copies_eV": {"rev-vdW-DF2": -1.88, "r²SCAN+rVV10": -2.19, "optB88-vdW": -1.88, "RPBE": -1.3}, "in_rev-vdW-DF2": {"copies_by_their_bonds": {"Cl to 3 Co": 8, "Cl to 1 Co": 1}, "bonds_to_the_slab_Å": {"Cl–Co": "2.15 to 2.66"}, "to_the_nearest_other_copy_Å": "3.12 to 3.39", "mean_bader_charge_e": -0.44, "work_function_eV": 5.67, "moment_of_the_cell_μB": {"clean": 106.89, "with_it": 108.97}, "largest_move_of_a_slab_atom_Å": 0.39, "the_last_copy_is_bonded": "Cl to 3 Co", "the_last_copy's_wavenumbers_cm-1": "182 225 238", "structure_Å": "Cl 0.89 2.44 1.87; Cl 0.92 8.28 1.90; Cl 4.04 8.28 1.90; Cl 5.59 5.52 1.88; Cl -0.65 5.52 1.88; Cl 4.07 2.43 1.87; Cl 7.44 2.69 2.20; Cl -2.48 8.26 1.87; Cl 2.47 5.40 1.95"}}, {"copies": 12, "per_nm²": 14.1, "each_further_copy_eV": {"rev-vdW-DF2": 0.87, "r²SCAN+rVV10": 0.95, "optB88-vdW": 0.98, "RPBE": 1.78, "range": "0.91 eV, 79% of their mean size (0.11 eV without RPBE)", "signs": "agree"}, "mean_of_all_copies_eV": {"rev-vdW-DF2": -1.19, "r²SCAN+rVV10": -1.4, "optB88-vdW": -1.17, "RPBE": -0.53}, "in_rev-vdW-DF2": {"copies_by_their_bonds": {"Cl to 3 Co": 8, "Cl to 1 Co": 4}, "bonds_to_the_slab_Å": {"Cl–Co": "2.23 to 2.35"}, "to_the_nearest_other_copy_Å": "2.86 to 2.97", "mean_bader_charge_e": -0.37, "work_function_eV": 6.38, "moment_of_the_cell_μB": {"clean": 106.89, "with_it": 109.38}, "largest_move_of_a_slab_atom_Å": 0.18, "the_last_copy_is_bonded": "Cl to 3 Co", "the_last_copy's_wavenumbers_cm-1": "272 274 274", "structure_Å": "Cl 0.00 8.59 1.72; Cl 4.96 8.59 1.72; Cl 4.95 2.86 2.53; Cl 0.00 2.86 2.53; Cl -2.48 7.16 2.53; Cl 4.96 5.72 1.69; Cl 0.00 5.72 1.69; Cl 7.43 1.43 1.69; Cl 7.43 4.29 1.72; Cl 2.48 7.16 2.53; Cl 2.48 4.29 1.72; Cl 2.48 1.43 1.69"}}], "denser_layers": "With 13 copies DFT's relaxations left no such layer: two copies came within bonding distance (2 starts). So the last row is where the search ended, and a real layer may saturate before or after it.", "whether_the_methods_agree_on_further_copies": {"margin_eV": 0.05, "on_each_member's_sign": {"agree": 8, "disagree": 1}, "on_each_pair's_order": {"agree": 33, "disagree": 0, "too_close_to_tell": 3}}, "doubts": ["Some of these results are doubtful; see the notes after them."], "notes_on_the_results": {"doubts": ["The layer of 12 changes the cell's moment by +2.5 μB in rev-vdW-DF2, but by +5.2 in r²SCAN+rVV10, so their magnetic states may differ."]}, "run_times": ["a search for a fragment's layers with the learned potential PET-MAD (77 atoms): 1,209 s on 16 vCPUs (AMD EPYC).", "anneals by molecular dynamics, and relaxations with a learned potential, and not DFT, 10 runs (65 to 77 atoms): 71 to 222 s each on one shared H100.", "relaxations with a learned potential, and not DFT, 10 runs (65 to 77 atoms): 1 to 10 s each on one shared H100.", "rev-vdW-DF2 relaxation of a slab in our DFT code, 34 runs (64 to 77 atoms): 74 to 3,684 s each on 16 vCPUs (AMD EPYC, Intel Xeon).", "rev-vdW-DF2 single point on a slab in our DFT code, with a search for lower electronic states, 11 runs (64 to 76 atoms): 127 to 600 s each on 16 vCPUs (AMD EPYC, Intel Xeon).", "r²SCAN+rVV10 single point on a slab in our DFT code, with a search for lower electronic states, 10 runs (64 to 76 atoms): 241 to 744 s each on 16 vCPUs (AMD EPYC, Intel Xeon).", "optB88-vdW single point on a slab in our DFT code, with a search for lower electronic states, 10 runs (64 to 76 atoms): 148 to 606 s each on 16 vCPUs (AMD EPYC, Intel Xeon).", "RPBE single point on a slab in our DFT code, with a search for lower electronic states, 10 runs (64 to 76 atoms): 114 to 397 s each on 16 vCPUs (AMD EPYC, Intel Xeon).", "rev-vdW-DF2 force constants of an adsorbate by finite differences in our DFT code, 9 runs (65 to 76 atoms): 110 to 466 s each on 16 vCPUs (AMD EPYC, Intel Xeon)."]}